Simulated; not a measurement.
{"formula": "MgFe4(PO4)4", "space_group": "P-1", "property": "Bader charges", "method": {"name": "r²SCAN+U (U = 2.5 eV on Fe), with Bader's analysis of the density", "program": "our DFT code", "known_error": "In our tests on over 100 crystals, our DFT code's and VASP's mean charges of an element differed by 0.01 e in the median, and by about 0.3 e at most, in perchlorates, where our DFT code's match a calculation with all the electrons."}, "notes": ["Sites are numbered by element in the order of the structure's list, and are given only where an element's atoms differ by 0.05 e or more.", "A Bader charge is not an oxidation state: in a salt it's usually smaller, and in an alloy it also counts how the atoms share the space.", "Our own script averages the atoms' charges, and gives any maximum of the density on a bond between two like atoms of a non-metal or metalloid to those atoms.", "The remaining notes are on the crystal's structure and ground state.", "In our tests on oxides, the gap in r²SCAN with a U missed measured ones by 0.5 eV on average, and was about as often too wide as too narrow.", "r²SCAN+U can choose the wrong magnetic order, or give one to a crystal that really has none."], "structure": {"cell": {"a": 5.285, "b": 7.74, "c": 8.659, "alpha": 85.93, "beta": 86.26, "gamma": 73.47}, "sites": [["Mg", "1a", 0, 0, 0], ["Fe", "2i", 0.0452, 0.2072, 0.4769], ["Fe", "2i", 0.4321, 0.3118, 0.9763], ["P", "2i", 0.1055, 0.695, 0.1832], ["P", "2i", 0.3622, 0.8115, 0.6885], ["O", "2i", -0.0095, 0.3475, 0.6522], ["O", "2i", 0.127, 0.2375, 0.9278], ["O", "2i", 0.1889, 0.969, 0.5851], ["O", "2i", 0.2341, 0.8516, 0.1713], ["O", "2i", 0.2448, 0.6592, 0.6512], ["O", "2i", 0.3145, 0.5329, 0.1169], ["O", "2i", 0.3172, 0.8531, 0.86], ["O", "2i", 0.3456, 0.2246, 0.3574]], "relaxed_in": "r²SCAN+U (U = 2.5 eV on Fe)", "starting_structure": "a calculated one from the Alexandria database"}, "values": {"mean_charges_e": {"Mg": 1.78, "Fe": 1.75, "P": 3.88, "O": -1.52}, "charges_of_unlike_sites_e": {"Fe1": 1.98, "Fe2": 1.52, "O1": -1.47, "O2": -1.57, "O3": -1.49, "O4": -1.58, "O5": -1.44, "O6": -1.54, "O7": -1.58, "O8": -1.48}, "mean_basin_volumes_Å3": {"Mg": 4.9, "Fe": 10.6, "P": 2.8, "O": 16.9}}, "ground_state": {"method": "r²SCAN+U", "program": "our DFT code", "energy_above_hull_meV_per_atom": 85, "magnetic_order": "antiferromagnetic"}, "notes_on_the_results": {"notes": ["The basins leave out 3% of the cell, where the density is under 0.001 electrons per bohr³."]}, "run_times": {"this_property": ["Our DFT code, r²SCAN+U single point with Bader charges (50 atoms, 60 k-points, spin-polarised): 2.3 min on 16 vCPUs (AMD EPYC)."]}}